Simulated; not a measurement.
{"formula": "CsRbGeSe2S", "space_group": "C2/m", "property": "band gap", "method": {"name": "HSE06, without phonons or spin–orbit coupling, but for the values that name the coupling", "program": "dft", "known_error": "In our tests on 150 semiconductors to which it gave 1 to 4 eV, HSE06 missed the measured gap by 0.3 eV on average, and was up to about 1 eV too narrow in ionic ones."}, "notes": ["Coordinates of k are in the reciprocal axes of the conventional cell."], "structure": {"cell": {"a": 14.084, "b": 7.149, "c": 10.221, "beta": 127.2}, "sites": [["Cs", "4i", 0.2087, 0, 0.8248], ["Rb", "4i", 0.4188, 0, 0.6478], ["Ge", "4i", 0.1171, 0, 0.1833], ["Se", "4i", 0.1107, 0, 0.4019], ["Se", "4i", 0.3028, 0, 0.2431], ["S", "4g", 0, 0.2354, 0]], "relaxed_in": "r²SCAN+rVV10", "starting_structure": "a calculated one from the Open Quantum Materials Database"}, "values": {"band_gap_eV": 2.95, "gap_type": "indirect", "valence_top_at": "Γ", "conduction_bottom_at": "zone-boundary point k = (1, 0, −0.5)", "least_direct_gap_eV": 3.0, "least_direct_gap_at": "zone-boundary point k = (1, 0, −0.5)", "band_gap_with_spin_orbit_eV": 2.94}, "ground_state": {"method": "r²SCAN+rVV10", "program": "dft", "energy_above_hull_meV_per_atom": 1, "band_gap_eV": 2.27, "magnetic_order": "none"}, "notes_on_the_results": {"notes": ["The gap with spin–orbit coupling is HSE06's, less the 0.01 eV that the coupling takes from the gap in r²SCAN on this structure."]}, "run_times": {"this_property": ["HSE06 single point with band energies (12 atoms, 30 k-points, bands at 5 k-points): 38 s on 16 vCPUs (Intel Xeon).", "r²SCAN single point, 2 runs (12 atoms): 17 s (30 k-points) and 31 s (108 k-points) on 4 vCPUs (Intel Xeon).", "r²SCAN single point with band energies (12 atoms, 30 k-points, bands at 73 k-points): 18 s on 16 vCPUs (Intel Xeon).", "r²SCAN single point with band energies (12 atoms, 30 k-points, bands at 33 k-points): 39 s on 4 vCPUs (Intel Xeon).", "r²SCAN+SOC single point with band energies (12 atoms, 30 k-points, with a search for the band edges over many further k-points): 24 s on 16 vCPUs (Intel Xeon).", "Together these used 27 vCPU-minutes.", "Of these, the runs added for a study of the band edges with spin–orbit coupling (methods run: r²SCAN, r²SCAN+SOC) used 17 vCPU-minutes.", "A calculation may also rest on runs that weren't added for it."]}}